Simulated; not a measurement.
{"formula": "Cd3(C4O4)2(OH)2", "space_group": "C2/m", "property": "spin–orbit splittings at the band edges", "method": {"name": "r²SCAN with spin–orbit coupling", "program": "dft", "known_error": "In our tests on 11 semiconductors with no atom heavier than tellurium, r²SCAN's split-off energies were typically 5% under the measured ones (in Carrier and Wei, arXiv:cond-mat/0403409), while its gaps are usually too narrow, and its spin splittings have had only one test against measurement (Sakano et al., arXiv:1205.3005)."}, "notes": ["The bands, and so the gap, were made self-consistent with spin–orbit coupling, with no atom moved.", "The crystal has an inversion, which with time reversal keeps every level twofold, so no band's spins are split.", "Coordinates of k are in the reciprocal axes of the conventional cell.", "The remaining notes are on the crystal's structure and ground state.", "The gap of an oxide of Zn, Cd, In or tetravalent Sn in r²SCAN+rVV10 is often half the real one."], "values": {"r²SCAN_gap_without_the_coupling_eV": 2.41, "r²SCAN_gap_with_the_coupling_eV": 2.41, "valence_top_at": "zone-boundary point k = (1, 0, 0)", "conduction_bottom_at": "Γ", "valence_spin_splitting_meV": 0, "valence_spin_splitting_coefficient_α_eV_Å": 0, "conduction_spin_splitting_meV": 0, "conduction_spin_splitting_coefficient_α_eV_Å": 0}, "structure": {"cell": {"a": 13.026, "b": 7.18, "c": 12.684, "beta": 116.44}, "sites": [["Cd", "4e", 0.25, 0.25, 0], ["Cd", "4f", 0.25, 0.25, 0.5], ["Cd", "4i", 0.2092, 0, 0.2152], ["H", "4i", 0.0796, 0, 0.9678], ["H", "4i", 0.3658, 0, 0.4417], ["C", "4i", 0.3723, 0, 0.7353], ["C", "4i", 0.4748, 0, 0.1145], ["C", "8j", 0.0099, 0.103, 0.6363], ["C", "8j", 0.0537, 0.3562, 0.1848], ["C", "8j", 0.1243, 0.1013, 0.7355], ["O", "4i", 0.161, 0, 0.021], ["O", "4i", 0.2829, 0, 0.4078], ["O", "4i", 0.2844, 0, 0.6374], ["O", "4i", 0.3768, 0, 0.0277], ["O", "8j", 0.0544, 0.1837, 0.1756], ["O", "8j", 0.0579, 0.2297, 0.4189], ["O", "8j", 0.1914, 0.2272, 0.7989]], "relaxed_in": "r²SCAN+rVV10", "starting_structure": "a measured one from the Crystallography Open Database"}, "ground_state": {"method": "r²SCAN+rVV10", "program": "dft", "energy_above_hull_meV_per_atom": 313, "magnetic_order": "none"}, "notes_on_the_results": {"notes": ["Without the coupling, neither edge is a threefold level that lies clear of the other bands, so no split-off energy is given."]}, "run_times": {"this_property": ["r²SCAN single point, 2 runs (46 atoms): 7 s (24 k-points) and 14 s (81 k-points) on 16 vCPUs (AMD EPYC).", "r²SCAN single point with band energies, 2 runs (46 atoms, 24 k-points): 16 s (bands at 10 k-points) and 26 s (bands at 55 k-points) on 16 vCPUs (AMD EPYC).", "r²SCAN+SOC single point with band energies (46 atoms, 24 k-points, with a search for the band edges over many further k-points): 37 s on 16 vCPUs (AMD EPYC).", "Together these used 27 vCPU-minutes."]}}